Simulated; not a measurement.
{"formula": "K3PaSn2O6", "space_group": "P-3m1", "property": "spin–orbit splittings at the band edges", "method": {"name": "r²SCAN with spin–orbit coupling", "program": "dft", "known_error": "In our tests on 11 semiconductors with no atom heavier than tellurium, r²SCAN's split-off energies were typically 5% under the measured ones (in Carrier and Wei, arXiv:cond-mat/0403409), while its gaps are usually too narrow, and its spin splittings have had only one test against measurement (Sakano et al., arXiv:1205.3005)."}, "notes": ["The bands, and so the gap, were made self-consistent with spin–orbit coupling, with no atom moved.", "The crystal has an inversion, which with time reversal keeps every level twofold, so no band's spins are split.", "The remaining notes are on the crystal's structure and ground state.", "Few compounds of Pa have been made, so a missing competing phase is likelier than usual.", "Where empty 5f levels set the gap, that in r²SCAN can be far narrower than a hybrid functional's, and we haven't tested it against measurement."], "structure": {"cell": {"a": 6.061, "c": 7.185}, "sites": [["K", "1a", 0, 0, 0], ["K", "2d", "1/3", "2/3", 0.3545], ["Pa", "1b", 0, 0, 0.5], ["Sn", "2d", "1/3", "2/3", 0.8302], ["O", "6i", 0.1681, 0.8319, 0.6773]], "relaxed_in": "r²SCAN", "starting_structure": "a calculated one from the Alexandria database"}, "values": {"r²SCAN_gap_without_the_coupling_eV": 2.73, "r²SCAN_gap_with_the_coupling_eV": 2.67, "valence_top_at": "Γ", "conduction_bottom_at": "K", "valence_spin_splitting_meV": 0, "valence_spin_splitting_coefficient_α_eV_Å": 0, "conduction_spin_splitting_meV": 0, "conduction_spin_splitting_coefficient_α_eV_Å": 0}, "ground_state": {"method": "r²SCAN", "program": "dft", "energy_above_hull_meV_per_atom": 0, "magnetic_order": "none"}, "notes_on_the_results": {"notes": ["Without the coupling, neither edge is a threefold level that lies clear of the other bands, so no split-off energy is given."]}, "run_times": {"this_property": ["r²SCAN+SOC single point with band energies (12 atoms, 4×4×4 k-mesh, with a search for the band edges over many further k-points): 7 s on 16 vCPUs (AMD EPYC)."]}}